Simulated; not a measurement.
{"series": "Capture at the (+1/0) level of Si_Hf in Hf₀.₅Zr₀.₅O₂ in hafnia's polar orthorhombic form, with Hf and Zr in alternate (001) planes, alone and with a neighbouring defect", "what_changes": "the neighbour", "about": "These values are gathered from the members' own records, and the series may have further members that aren't given here. A pair of members is compared in the methods that have both. The methods disagree on it if two put it in opposite orders, each by more than any stated margin, and it's otherwise too close to tell if one is within that margin. Signs are counted likewise. A percentage is null where the mean size is within the margin. Agreement between methods doesn't show that they're right.", "quantities": [{"quantity": "the level above the valence band, in eV", "methods_and_checks": ["DFT, in supercells of 120 to 224 sites, with the screened hybrid HSE06, r²SCAN with 1/ε∞ of exact exchange (DD-r²SCAN), the middle-range hybrid HISS and plain r²SCAN. Each has its own band edges and its own curves, along the line between the two charges' minima. A small v is a vacancy. HSE06's levels passed their lab check, missing 55 measured ones, mostly in Si, Ge and GaN, by 0.13 eV on average (10% of the gap), while HISS's and r²SCAN's failed it. HSE06's differences within a host missed by 0.14 eV, nearly their own mean size, its only three in oxides were about 0.4 eV too shallow, and no gate oxide or silicon nitride was checked."], "members": [{"member": "Si_Hf", "note": "Its own record has further notes. In Si_Hf(+1), Si has left its site. In Si_Hf(0), Si has left its site.", "HSE06": 1.04, "DD-r²SCAN": 1.44, "HISS": 1.57, "r²SCAN": 0.37}, {"member": "Si_Hf–v_Hf", "note": "Its own record has further notes. The search for starts, in HSE06 or r²SCAN, met a state well under its own lowest Si_Hf–v_Hf(+1), at this charge or another, in which the host had rearranged further or another defect had formed. That state wasn't taken as a start.", "HISS": 1.38, "r²SCAN": 0.4}, {"member": "C_O–Si_Hf", "note": "It lies on site 4 of O's 4 kinds (2 Hf and 2 Zr at a mean 2.19 Å in the crystal). 0 is never the stable charge. Its own record has further notes. In C_O–Si_Hf(+1), C has left its site.", "HSE06": 3.64, "DD-r²SCAN": 4.12, "HISS": 4.4, "r²SCAN": 2.84}, {"member": "Si_Hf–O_i", "note": "+1 is never the stable charge.", "DD-r²SCAN": 1.58, "r²SCAN": 0.53}, {"member": "F_O–Si_Hf", "note": "It lies on site 2 of O's 4 kinds (2 Hf and 1 Zr at a mean 2.11 Å in the crystal). 0 is never the stable charge. Its own record has further notes. In F_O–Si_Hf(+1), Si has left its site. In F_O–Si_Hf(0), Si has left its site. The carrier lies on a few of the host's atoms. So this is probably the host's own polaron, held at most by the defect's charge and strain.", "HSE06": 5.15, "DD-r²SCAN": 5.55, "HISS": 5.85, "r²SCAN": 4.31}, {"member": "Mg_Hf–Si_Hf", "note": "Its own record has further notes. The search for starts, in HSE06 or r²SCAN, met a state well under its own lowest Mg_Hf–Si_Hf(+1), at this charge or another, in which the host had rearranged further or another defect had formed. That state wasn't taken as a start.", "HSE06": 0.74, "DD-r²SCAN": 1.08}, {"member": "Al_Zr–Si_Hf", "note": "Its own record has further notes. The search for starts, in HSE06 or r²SCAN, met a state well under its own lowest Al_Zr–Si_Hf(+1), at this charge or another, in which the host had rearranged further or another defect had formed. That state wasn't taken as a start. The search for starts, in HSE06 or r²SCAN, met a state well under its own lowest Al_Zr–Si_Hf(0), at this charge or another, in which the host had rearranged further or another defect had formed. That state wasn't taken as a start.", "HSE06": 1.03, "DD-r²SCAN": 1.39, "r²SCAN": 0.39}, {"member": "Si_Hf–Si_Hf", "note": "Its own record has further notes. The search for starts, in HSE06 or r²SCAN, met a state well under its own lowest Si_Hf–Si_Hf(+1), at this charge or another, in which the host had rearranged further or another defect had formed. That state wasn't taken as a start.", "HSE06": 1.26, "DD-r²SCAN": 1.69, "HISS": 1.82, "r²SCAN": 0.58}, {"member": "Sc_Hf–Si_Hf", "note": "Its own record has further notes. It's outside the gap in r²SCAN. The search for starts, in HSE06 or r²SCAN, met a state well under its own lowest Sc_Hf–Si_Hf(+1), at this charge or another, in which the host had rearranged further or another defect had formed. That state wasn't taken as a start. The search for starts, in HSE06 or r²SCAN, met a state well under its own lowest Sc_Hf–Si_Hf(0), at this charge or another, in which the host had rearranged further or another defect had formed. That state wasn't taken as a start.", "HSE06": 0.55, "DD-r²SCAN": 0.96, "HISS": 1.1}, {"member": "Ga_Hf–Si_Hf", "note": "Its own record has further notes. It's outside the gap in r²SCAN. The search for starts, in HSE06 or r²SCAN, met a state well under its own lowest Ga_Hf–Si_Hf(+1), at this charge or another, in which the host had rearranged further or another defect had formed. That state wasn't taken as a start. The search for starts, in HSE06 or r²SCAN, met a state well under its own lowest Ga_Hf–Si_Hf(0), at this charge or another, in which the host had rearranged further or another defect had formed. That state wasn't taken as a start.", "HSE06": 0.61, "DD-r²SCAN": 1.06, "HISS": 1.18, "r²SCAN": -0.05}, {"member": "La_Hf–Si_Hf", "note": "Its own record has further notes. It's outside the gap in r²SCAN. The search for starts, in HSE06 or r²SCAN, met a state well under its own lowest La_Hf–Si_Hf(+1), at this charge or another, in which the host had rearranged further or another defect had formed. That state wasn't taken as a start. The search for starts, in HSE06 or r²SCAN, met a state well under its own lowest La_Hf–Si_Hf(0), at this charge or another, in which the host had rearranged further or another defect had formed. That state wasn't taken as a start.", "HSE06": 0.62, "HISS": 0.99, "r²SCAN": -0.02}, {"member": "La_Zr–Si_Hf", "note": "Its own record has further notes. The search for starts, in HSE06 or r²SCAN, met a state well under its own lowest La_Zr–Si_Hf(+1), at this charge or another, in which the host had rearranged further or another defect had formed. That state wasn't taken as a start. The search for starts, in HSE06 or r²SCAN, met a state well under its own lowest La_Zr–Si_Hf(0), at this charge or another, in which the host had rearranged further or another defect had formed. That state wasn't taken as a start.", "HSE06": 0.91, "DD-r²SCAN": 1.25, "r²SCAN": 0.33}, {"member": "Si_Hf–Ta_Hf", "note": "0 is never the stable charge.", "HSE06": 4.89, "DD-r²SCAN": 5.23, "HISS": 5.43, "r²SCAN": 4.15}, {"member": "Si_Hf–W_Hf", "HSE06": 3.86, "DD-r²SCAN": 4.13, "HISS": 4.34, "r²SCAN": 3.17}]}, {"quantity": "the mean of the two charges' relaxation energies, in eV", "methods_and_checks": ["DFT, in supercells of 120 to 224 sites, with the screened hybrid HSE06, r²SCAN with 1/ε∞ of exact exchange (DD-r²SCAN), the middle-range hybrid HISS and plain r²SCAN. Each has its own band edges and its own curves, along the line between the two charges' minima. A small v is a vacancy. These missed their lab check: 20 in HSE06, mostly in GaN, were too large by 0.17 eV on average (53% of their mean), as an offset and not a factor, though changes within a host were good to 28%."], "members": [{"member": "Si_Hf", "note": "Its own record has further notes. In Si_Hf(+1), Si has left its site. In Si_Hf(0), Si has left its site. HSE06's, DD-r²SCAN's and r²SCAN's rest on an extended curve.", "HSE06": 1.47, "HISS": 1.63, "r²SCAN": 1.25}, {"member": "Si_Hf–v_Hf", "note": "Its own record has further notes. r²SCAN's rests on an extended curve.", "HSE06": 1.12, "DD-r²SCAN": 1.24, "HISS": 1.37, "r²SCAN": 1.02}, {"member": "C_O–Si_Hf", "note": "It lies on site 4 of O's 4 kinds (2 Hf and 2 Zr at a mean 2.19 Å in the crystal). 0 is never the stable charge. Its own record has further notes. In C_O–Si_Hf(+1), C has left its site.", "DD-r²SCAN": 1.24, "r²SCAN": 1.12}, {"member": "Si_Hf–O_i", "note": "+1 is never the stable charge. r²SCAN's rests on an extended curve.", "HSE06": 1.31, "DD-r²SCAN": 1.35, "HISS": 1.47, "r²SCAN": 1.04}, {"member": "F_O–Si_Hf", "note": "It lies on site 2 of O's 4 kinds (2 Hf and 1 Zr at a mean 2.11 Å in the crystal). 0 is never the stable charge. Its own record has further notes. In F_O–Si_Hf(+1), Si has left its site. In F_O–Si_Hf(0), Si has left its site. HSE06's, DD-r²SCAN's, HISS's and r²SCAN's rest on an extended curve. The carrier lies on a few of the host's atoms. So this is probably the host's own polaron, held at most by the defect's charge and strain.", "HSE06": 1.02, "DD-r²SCAN": 1.08, "HISS": 1.06}, {"member": "Mg_Hf–Si_Hf", "note": "Its own record has further notes. HSE06's, DD-r²SCAN's and r²SCAN's rest on an extended curve.", "HSE06": 1.39, "DD-r²SCAN": 1.42, "r²SCAN": 1.02}, {"member": "Al_Zr–Si_Hf", "note": "Its own record has further notes. HSE06's, DD-r²SCAN's, HISS's and r²SCAN's rest on an extended curve.", "HSE06": 1.58, "HISS": 1.79}, {"member": "Si_Hf–Si_Hf", "note": "Its own record has further notes. r²SCAN's rests on an extended curve.", "HSE06": 1.43, "DD-r²SCAN": 1.51, "r²SCAN": 1.15}, {"member": "Sc_Hf–Si_Hf", "note": "Its own record has further notes. HSE06's, DD-r²SCAN's and r²SCAN's rest on an extended curve.", "HSE06": 1.16, "DD-r²SCAN": 1.25, "HISS": 1.39}, {"member": "Ga_Hf–Si_Hf", "note": "Its own record has further notes. HSE06's and r²SCAN's rest on an extended curve.", "HSE06": 1.31}, {"member": "La_Hf–Si_Hf", "note": "Its own record has further notes. HSE06's, DD-r²SCAN's, HISS's and r²SCAN's rest on an extended curve.", "HSE06": 1.54, "DD-r²SCAN": 1.58, "HISS": 1.71}, {"member": "La_Zr–Si_Hf", "note": "Its own record has further notes. HSE06's, DD-r²SCAN's, HISS's and r²SCAN's rest on an extended curve.", "HSE06": 1.47, "DD-r²SCAN": 1.54, "HISS": 1.75, "r²SCAN": 1.09}, {"member": "Si_Hf–Ta_Hf", "note": "0 is never the stable charge. r²SCAN's rests on an extended curve.", "HSE06": 0.85, "DD-r²SCAN": 0.91, "HISS": 0.98, "r²SCAN": 0.7}, {"member": "Si_Hf–W_Hf", "HSE06": 0.89, "DD-r²SCAN": 0.93, "HISS": 0.99, "r²SCAN": 0.79}]}, {"quantity": "the classical barrier to capturing an electron, in eV, where the level is in the gap and the curves give one under 2.5", "methods_and_checks": ["DFT, in supercells of 120 to 224 sites, with the screened hybrid HSE06, r²SCAN with 1/ε∞ of exact exchange (DD-r²SCAN), the middle-range hybrid HISS and plain r²SCAN. Each has its own band edges and its own curves, along the line between the two charges' minima. A small v is a vacancy. These missed their lab check: half of 16 in HSE06 were 0.12 to 2.3 eV where the measured activation energy is under 0.09, so a high one doesn't show that the real capture is slow."], "members": [{"member": "Si_Hf", "note": "Its own record has further notes. In Si_Hf(+1), Si has left its site. In Si_Hf(0), Si has left its site."}, {"member": "Si_Hf–v_Hf", "note": "Its own record has further notes."}, {"member": "C_O–Si_Hf", "note": "It lies on site 4 of O's 4 kinds (2 Hf and 2 Zr at a mean 2.19 Å in the crystal). 0 is never the stable charge. Its own record has further notes. In C_O–Si_Hf(+1), C has left its site."}, {"member": "Si_Hf–O_i", "note": "+1 is never the stable charge."}, {"member": "F_O–Si_Hf", "note": "It lies on site 2 of O's 4 kinds (2 Hf and 1 Zr at a mean 2.11 Å in the crystal). 0 is never the stable charge. Its own record has further notes. In F_O–Si_Hf(+1), Si has left its site. In F_O–Si_Hf(0), Si has left its site. HSE06's, DD-r²SCAN's, HISS's and r²SCAN's rest on an extended curve. The carrier lies on a few of the host's atoms. So this is probably the host's own polaron, held at most by the defect's charge and strain.", "HSE06": 0.06, "DD-r²SCAN": 0.01, "HISS": 0.03, "r²SCAN": 0.1}, {"member": "Mg_Hf–Si_Hf", "note": "Its own record has further notes."}, {"member": "Al_Zr–Si_Hf", "note": "Its own record has further notes. HSE06's, DD-r²SCAN's and HISS's rest on an extended curve."}, {"member": "Si_Hf–Si_Hf", "note": "Its own record has further notes."}, {"member": "Sc_Hf–Si_Hf", "note": "Its own record has further notes. HSE06's is over 2.5."}, {"member": "Ga_Hf–Si_Hf", "note": "Its own record has further notes. HSE06's is over 2.5."}, {"member": "La_Hf–Si_Hf", "note": "Its own record has further notes. HSE06's and HISS's rest on an extended curve."}, {"member": "La_Zr–Si_Hf", "note": "Its own record has further notes. HSE06's is over 2.5."}, {"member": "Si_Hf–Ta_Hf", "note": "0 is never the stable charge. DD-r²SCAN's, HISS's and r²SCAN's rest on an extended curve.", "HSE06": 0.0, "DD-r²SCAN": 0.02, "HISS": 0.0, "r²SCAN": 0.05}, {"member": "Si_Hf–W_Hf", "note": "r²SCAN's rests on an extended curve.", "HSE06": 0.25, "DD-r²SCAN": 0.5, "HISS": 0.37, "r²SCAN": 0.1}]}, {"quantity": "the classical barrier to capturing a hole, in eV, where the level is in the gap and the curves give one under 2.5", "methods_and_checks": ["DFT, in supercells of 120 to 224 sites, with the screened hybrid HSE06, r²SCAN with 1/ε∞ of exact exchange (DD-r²SCAN), the middle-range hybrid HISS and plain r²SCAN. Each has its own band edges and its own curves, along the line between the two charges' minima. A small v is a vacancy. These missed their lab check: half of 16 in HSE06 were 0.12 to 2.3 eV where the measured activation energy is under 0.09, so a high one doesn't show that the real capture is slow."], "members": [{"member": "Si_Hf", "note": "Its own record has further notes. In Si_Hf(+1), Si has left its site. In Si_Hf(0), Si has left its site. HSE06's, DD-r²SCAN's and r²SCAN's rest on an extended curve.", "HSE06": 0.02, "DD-r²SCAN": 0.0, "HISS": 0.0}, {"member": "Si_Hf–v_Hf", "note": "Its own record has further notes. HSE06's, DD-r²SCAN's, HISS's and r²SCAN's rest on an extended curve.", "HSE06": 0.04, "DD-r²SCAN": 0.0, "HISS": 0.0, "r²SCAN": 0.07}, {"member": "C_O–Si_Hf", "note": "It lies on site 4 of O's 4 kinds (2 Hf and 2 Zr at a mean 2.19 Å in the crystal). 0 is never the stable charge. Its own record has further notes. In C_O–Si_Hf(+1), C has left its site."}, {"member": "Si_Hf–O_i", "note": "+1 is never the stable charge. DD-r²SCAN's and r²SCAN's rest on an extended curve.", "HSE06": 0.0, "DD-r²SCAN": 0.02, "HISS": 0.02, "r²SCAN": 0.04}, {"member": "F_O–Si_Hf", "note": "It lies on site 2 of O's 4 kinds (2 Hf and 1 Zr at a mean 2.11 Å in the crystal). 0 is never the stable charge. Its own record has further notes. In F_O–Si_Hf(+1), Si has left its site. In F_O–Si_Hf(0), Si has left its site. HSE06's is over 2.5. The carrier lies on a few of the host's atoms. So this is probably the host's own polaron, held at most by the defect's charge and strain."}, {"member": "Mg_Hf–Si_Hf", "note": "Its own record has further notes. HSE06's, DD-r²SCAN's and r²SCAN's rest on an extended curve.", "HSE06": 0.04, "DD-r²SCAN": 0.0, "HISS": 0.01}, {"member": "Al_Zr–Si_Hf", "note": "Its own record has further notes. HSE06's, DD-r²SCAN's, HISS's and r²SCAN's rest on an extended curve.", "HSE06": 0.05, "DD-r²SCAN": 0.01, "HISS": 0.02}, {"member": "Si_Hf–Si_Hf", "note": "Its own record has further notes. DD-r²SCAN's, HISS's and r²SCAN's rest on an extended curve.", "HSE06": 0.0, "DD-r²SCAN": 0.02, "HISS": 0.01, "r²SCAN": 0.05}, {"member": "Sc_Hf–Si_Hf", "note": "Its own record has further notes. HSE06's and DD-r²SCAN's rest on an extended curve.", "HSE06": 0.08, "DD-r²SCAN": 0.01, "HISS": 0.02}, {"member": "Ga_Hf–Si_Hf", "note": "Its own record has further notes. HSE06's rests on an extended curve.", "HSE06": 0.08, "DD-r²SCAN": 0.01, "HISS": 0.01}, {"member": "La_Hf–Si_Hf", "note": "Its own record has further notes. HSE06's, DD-r²SCAN's and HISS's rest on an extended curve.", "DD-r²SCAN": 0.04, "HISS": 0.05}, {"member": "La_Zr–Si_Hf", "note": "Its own record has further notes. HSE06's, DD-r²SCAN's, HISS's and r²SCAN's rest on an extended curve.", "HSE06": 0.03, "DD-r²SCAN": 0.0, "HISS": 0.01}, {"member": "Si_Hf–Ta_Hf", "note": "0 is never the stable charge. HSE06's is over 2.5."}, {"member": "Si_Hf–W_Hf", "note": "HSE06's is over 2.5.", "r²SCAN": 1.77}]}]}